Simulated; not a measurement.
{"formula": "Pt8InAl2", "space_group": "C2/m", "property": "relaxed structure and formation energy", "method": {"name": "r²SCAN", "program": "our DFT code", "known_error": "On alloys and other crystals with few anions or none in our tests, it missed measured formation enthalpies by 0.05 eV per atom and volumes by 1.5% on average. Its competing phases and elements may have used any of our builds. Put on one zero, their energies agreed within 0.13 meV per atom in nine of ten, but about one magnetic run in fifty ended in another state."}, "notes": ["A learned potential took the relaxation's first steps, and DFT finished it. No distortion of lower symmetry was looked for, except any that an order of spins or orbitals brings, so the crystal may be unstable against one.", "The values with spin–orbit coupling rest on a further run, with no atom moved. All the others leave it out. In our tests on six compounds, our DFT code and VASP differed by 0.01 eV per atom on average in the coupling's effect on the formation energy.", "The hull is built from a list of measured and predicted phases of these elements, in the same method. Most of those were relaxed by a learned potential and then loosely by DFT, which in a few left the potential's cell as it was.", "In our tests the cohesive energies of 22 transition metals missed by 0.4 eV per atom on average, and a compound carries its elements' errors in proportion.", "The states at the Fermi level are averaged over about 0.1 eV.", "A label such as Pt1 counts that element's sites, in the structure's order.", "The formation energy is relative to fcc Pt, tetragonal In and fcc Al.", "Our list of phases has no other structure of this formula, so none was compared."], "values": {"formation_energy_eV_per_atom": -0.596, "energy_above_hull_meV_per_atom": 81, "cohesive_energy_eV_per_atom": 5.6, "band_gap_eV": 0.0, "states_at_fermi_level_per_eV_per_atom": 0.57, "unenhanced_sommerfeld_coefficient_mJ_per_K2_per_mol_of_atoms": 1.35, "density_g_per_cm3": 16.95, "volume_Å3_per_atom": 15.41, "magnetic_order": "none", "formation_energy_with_spin_orbit_eV_per_atom": -0.562, "band_gap_with_spin_orbit_eV": 0.0, "states_at_fermi_level_with_spin_orbit_per_eV_per_atom": 0.57, "dimensions_of_bonding": 3, "is_polar": false, "nearest_neighbours_Å": {"Pt–Al": 2.56, "Pt–In": 2.67}, "neighbours": {"Pt1": "3 Al (2 at 2.64 and 1 at 2.87 Å), 8 Pt at 2.77 to 2.95 Å and 1 In at 2.91 Å", "Pt2": "3 Al (1 at 2.56 and 2 at 2.83 Å), 1 In at 2.67 Å and 8 Pt at 2.76 to 2.84 Å [cuboctahedron]", "Pt3": "3 Al (1 at 2.57 and 2 at 2.60 Å), 7 Pt at 2.77 to 3.13 Å and 2 In at 3.00 Å", "Pt4": "1 Al at 2.61 Å, 9 Pt at 2.73 to 3.13 Å and 2 In at 2.86 Å [cuboctahedron]", "In": "12 Pt at 2.67 to 3.00 Å [cuboctahedron]", "Al": "10 Pt at 2.56 to 2.87 Å"}, "shortest_distances_of_other_pairs_Å": {"Al–Al": 3.11, "In–Al": 3.87, "In–In": 4.0}, "lowest_mixture_of_other_formulas": [{"formula": "Pt3Al", "space_group": "P4/mbm", "share_of_atoms": 0.727, "formation_energy_eV_per_atom": -0.736, "structure_is_from": "the Materials Project"}, {"formula": "Pt3In2", "space_group": "P6_3/mmc", "share_of_atoms": 0.151, "formation_energy_eV_per_atom": -0.583, "structure_is_from": "the Materials Project"}, {"formula": "Pt3In", "space_group": "Pm-3m", "share_of_atoms": 0.121, "formation_energy_eV_per_atom": -0.433, "structure_is_from": "the Materials Project"}], "energy_above_that_mixture_meV_per_atom": 81}, "structure": {"cell": {"a": 14.016, "b": 3.998, "c": 6.35, "beta": 107.71}, "sites": [["Pt", "4i", 0.101, 0, 0.4734], ["Pt", "4i", 0.1795, 0, 0.9335], ["Pt", "4i", 0.3435, 0, 0.7684], ["Pt", "4i", 0.4549, 0, 0.2766], ["In", "2a", 0, 0, 0], ["Al", "4i", 0.28, 0, 0.3434]], "relaxed_in": "r²SCAN", "before_relaxation": {"source": "a calculated one from the Alexandria database", "space_group": "C2/m", "cell": {"a": 14.152, "b": 4.012, "c": 6.426, "beta": 107.87}, "sites": [["Pt", "4i", 0.1004, 0, 0.4734], ["Pt", "4i", 0.1795, 0, 0.9337], ["Pt", "4i", 0.3427, 0, 0.7663], ["Pt", "4i", 0.455, 0, 0.2766], ["In", "2a", 0, 0, 0], ["Al", "4i", 0.2807, 0, 0.3424]]}}, "notes_on_the_results": {"notes": ["No lower state came from starting with parallel spins."]}, "run_times": {"relaxation_and_ground_state": ["The learned potential PET-MAD, first guess at the structure, which DFT may not use (11 atoms): 22 s on 4 vCPUs (AMD EPYC).", "Our DFT code, r²SCAN single point, 2 runs (11 atoms): 19 s (200 k-points, light settings) and 21 s (72 k-points, spin-polarised) on 4 vCPUs.", "Our DFT code, r²SCAN single point, 3 runs (11 atoms): from 6 s to 14 s (both of those: 200 k-points, spin-polarised, light settings) on 16 vCPUs, summing to 28 s.", "Our DFT code, r²SCAN relaxation, 2 runs (11 atoms, 5 steps): 13 s (560 k-points) and 17 s (240 k-points) on 16 vCPUs.", "Our DFT code, r²SCAN single point with band energies (11 atoms, 270 k-points, bands at 348 k-points): 19 s on 16 vCPUs (AMD EPYC).", "Our DFT code, r²SCAN single point with density of states (11 atoms, 135 k-points, 1,080-point k-mesh for the density of states): 7 s on 16 vCPUs (AMD EPYC).", "Our DFT code, r²SCAN+SOC single point with density of states (11 atoms, 135 k-points, 1,080-point k-mesh for the density of states): 3.0 min on 16 vCPUs (Intel Xeon).", "Together these used 75 vCPU-minutes."]}}